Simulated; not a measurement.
{"formula": "ZrCr5P3", "space_group": "P2_1/m", "property": "pair of antisites", "of": {"defect": "Cr and Zr on each other's sites", "charge": 0}, "method": {"name": "r²SCAN supercell, relaxed in a fixed cell", "program": "dft", "known_error": "It wasn't checked against measurement; in our tests larger cells changed it by up to 0.52 eV, and may change it by more where the two atoms aren't neighbours or leave their sites."}, "notes": ["Two nearby atoms of unlike elements, from among Cr and Zr, were exchanged in an antiferromagnetic supercell of 108 atoms that repeats every 9.5 Å, and all atoms were relaxed in the fixed cell.", "An element's sites are numbered in the order in which the structure lists them.", "The remaining notes are on the crystal's structure and ground state.", "r²SCAN puts the magnetic metals Cr, Fe and Co too low in energy beside many of their compounds, so one that has been made can seem unstable, most of all where that element is among its competing phases.", "r²SCAN can give a metal moments that are too large, or that the real one lacks, and can choose the wrong order.", "r²SCAN's large moments on Cr made several metals' volumes over 5% too large in our tests."], "values": {"energy_to_exchange_two_nearby_atoms_eV": 2.01}, "structure": {"cell": {"a": 7.07, "b": 3.633, "c": 9.468, "beta": 99.87}, "sites": [["Zr", "2e", 0.1941, 0.25, 0.2789], ["Cr", "2e", 0.088, 0.25, 0.5928], ["Cr", "2e", 0.3723, 0.25, 0.0057], ["Cr", "2e", 0.4598, 0.25, 0.5778], ["Cr", "2e", 0.6828, 0.25, 0.2258], ["Cr", "2e", 0.8633, 0.25, 0.9932], ["P", "2e", 0.087, 0.25, 0.8344], ["P", "2e", 0.5699, 0.25, 0.8275], ["P", "2e", 0.7632, 0.25, 0.492]], "relaxed_in": "r²SCAN", "starting_structure": "a measured one from the Crystallography Open Database"}, "ground_state": {"method": "r²SCAN", "program": "dft", "energy_above_hull_meV_per_atom": 6, "magnetic_order": "antiferromagnetic"}, "notes_on_the_results": {"notes": ["The cheapest pair is Cr4–Zr (3.58 Å), whose exchange takes 2.01 eV.", "The mean distance to the atoms that were nearest to each site goes from 2.60 to 2.68 Å with Zr on Cr4's site (2 Cr and 5 P, which end at 2.58 to 2.85 Å) and from 2.88 to 2.85 Å with Cr on Zr's site (3 Cr and 6 P, which end at 2.64 to 3.07 Å).", "The exchanged atoms' moments: Cr +3.4 μB, against +2.5 on its own site. Each is counted in a sphere whose size follows the atom's shortest bond, so part of a change can come from that. It has a net moment of 0.22 μB.", "A learned potential (PET-OMat) gave DFT its first guesses, and found no other low minimum by pushing the atoms around this pair, leaving aside any in which it goes back. Also relaxed: Cr4–Zr (3.56 Å), 0.05 eV higher. Further pairs were relaxed only with that potential, which puts Cr5–Zr (3.12 Å), Cr3–Zr (3.16 Å), Cr5–Zr (3.26 Å) and 4 more higher, though it can misrank them."]}, "run_times": {"this_property": ["The learned potential PET-OMat, relaxations of a supercell with an antisite pair (108 atoms, 9 defect positions): 58 s on 16 vCPUs (AMD EPYC).", "r²SCAN relaxation in a fixed cell, 4 runs (108 atoms, 12 k-points, spin-polarised): from 2.9 min to 6.0 min (both of those: 5 steps) on 16 vCPUs (Intel Xeon), summing to 20 min.", "r²SCAN single point, 10 runs (spin-polarised): from 26 s (36 atoms, 36 k-points) to 20 min (108 atoms, 96 k-points) on 16 vCPUs, summing to 61 min.", "Together these used 22 vCPU-hours.", "Its runs, timed or not, include those on the perfect crystal."]}}